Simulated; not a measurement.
{"formula": "IrZn3", "space_group": "I4/mmm", "property": "optical response and colour of a metal", "method": {"name": "r²SCAN", "program": "dft", "known_error": "In our tests on 21 metals, its reflectance near 633 nm missed the measured one by 4 percentage points in the median, but by 19 to 28 in copper, TiN and AuAl₂, and in an earlier test by 38 in VN."}, "notes": ["The spectrum is that of independent particles, without local fields or spin–orbit coupling. The free electrons' damping isn't calculated, but taken as 0.1 eV. The transitions between bands are smeared by 0.1 eV, and their lifetimes, which would smooth peaks and dips, are left out.", "A reflectance is a flat surface's at normal incidence, and the colour is that of its mirror reflection in daylight. They and ε are means over polarisations. The film is free-standing and has that mean ε, and the sunlight is AM1.5G. The sphere is far smaller than the wavelength, and a value for a range is a mean over photon energy. The dip is the lowest clear local minimum from 390 to 750 nm, and its place is only rough.", "The lowest plasmon is taken as the first energy at which ε₁ rises through zero with an ε₂ under 2, or under 5 if that zero is sharp. The strongest peak of energy loss can lie far higher. Over 8 eV ε₁ often grazes zero, so the plasmon can be many eV wide, and another zero could have counted. Its energy hasn't been tested against measurement."], "values": {"unscreened_plasma_energy_of_free_electrons_eV": 5.43, "polarisation_of_plasmon_and_onset": "none, as they are those of the mean ε", "lowest_plasmon_eV": 15.94, "interband_onset_eV": null, "reflectance_percent": {"450 nm": 41, "550 nm": 41, "633 nm": 45, "650 nm": 47}, "permittivity_at_633_nm": {"ε1": 2.5, "ε2": 12}, "dip_in_reflectance": {"wavelength_nm": 430, "reflectance_percent": 40}, "interband_ε2": {"0.5 eV": 12, "0.75 eV": 18, "1 eV": 29, "1.25 eV": 22, "1.5 eV": 18, "2 eV": 12, "3 eV": 13, "5 eV": 10}, "colour_CIELAB": {"L*": 71, "a*": 2, "b*": 1, "C*": 2}, "sunlight_absorbed_by_an_opaque_piece_percent": 46, "daylight_through_a_10_nm_film_percent": 34, "width_of_hyperbolic_range_eV": 0.0, "absorption_of_a_small_sphere_in_water_um2_per_um3": {"400 to 700 nm": 14, "700 to 1350 nm": 6.9}, "mean_interband_ε2_from_800_to_2500_nm": 21}, "structure": {"cell": {"a": 3.675, "c": 8.043}, "sites": [["Ir", "2a", 0, 0, 0], ["Zn", "2b", 0, 0, 0.5], ["Zn", "4d", 0, 0.5, 0.25]], "relaxed_in": "r²SCAN", "starting_structure": "a calculated one from the Materials Project"}, "ground_state": {"method": "r²SCAN", "program": "dft", "energy_above_hull_meV_per_atom": 13, "magnetic_order": "none"}, "notes_on_the_results": {"notes": ["The free electrons' plasma energy is 5.43 eV (5.4 across c and 5.5 along c). The mean ε₁ first rises through zero at 1.83 eV, but with an ε₂ of 13 that is too damped to count as a plasmon. The lowest zero that is sharp, or has little loss, is the plasmon at 15.94 eV.", "Up to 8 eV, the mean ε₂ of the transitions between bands has local peaks of 29 at 1.0 eV and 18 at 3.5 eV. It is already over 1 at 0.3 eV, the lowest energy that is looked at, so no onset is given. A clear window, in which it stays under 1 just above the plasmon, is looked for only where the plasmon lies under 5 eV.", "At 633 nm, by axis, ε is −0.96 + 11i across c and 9.3 + 15i along c.", "The absorption of a small sphere of it in water has no strong, clear peak between 0.5 and 5 eV, but rises to 51 μm² per μm³ by 5 eV. The sphere's plasmon needs ε₁ near −3.5 and a small ε₂.", "From 4.56 eV to 5.34 eV, ε₁ is negative for one polarisation and positive for another, and that is the widest of several such stretches. But to count as hyperbolic it has to be larger in size than ε₂ in both, and no such range is 0.05 eV wide. Within that stretch it comes nearest at 4.80 eV, where ε is −3.8 + 11i across c and 2.7 + 9.3i along c."]}, "run_times": {"this_property": ["r²SCAN single point with independent-particle optics (4 atoms, 1,152 k-points, 23 empty bands, k·p interpolation between the k-points): 5.3 min on 4 vCPUs (AMD EPYC)."]}}